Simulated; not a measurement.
{"material": "Pm-3n Mo₃Ga(100) on P2₁3 CoSi(100)", "family": "joints between two conductors", "design": {"substrate": "CoSi", "film": "Mo3Ga", "fit": 1}, "method": "One abrupt interface between two stoichiometric slabs in vacuum, at 0 K, with the film strained to the substrate. Indices are on the axes of each space group's standard setting. Each crystal was relaxed beforehand in r²SCAN+rVV10 in VASP. The learned potential PET-MAD ranked its faces and endings, and with D3 chose the arrangement, and but for magnetic metals and some other magnets set the film's thinning and inner displacements and each slab's far face, which DFT holds as they are. r²SCAN+rVV10 in our DFT code (PAW, 480 eV, dipole correction) relaxed up to 6 Å on each side of the interface, and the same atoms of each slab alone, for up to three pairs of endings. The values are those of the pair with the highest work of separation less the cost of its two cuts, which is the potential's less what the bare slabs gain in DFT.", "check_against_measurements": {"summary": "The works were compared with published values for 30 pairs. The 6 pairs of solid elements, whose values rest on estimated surface energies, were 0.27 J/m² off (root mean square), but the 24 of a metal on a carbide, nitride or boride, mostly measured as liquid drops and then raised by 28% (the median by which the solid metals' calculated surface energies exceed their liquids' measured surface tensions), were 1.3 J/m² too high on average, and their differences hardly beat predicting none (1.15 against 1.26 J/m²). The work functions of 41 faces, nearly all of elements, were 0.31 eV off, and 0.11 eV too low on average. Works between other compounds, and the distance, are unchecked. About a fifth of the library was added after this comparison: most of its magnets, ordered alloys and semimetals, every crystal of over 24 atoms, and those with Pr, Nd or a noble gas.", "properties": {"work of separation": {"bar": "missed, with an error in a change of 1.18 J/m², against a bar of 0.45 and 1.44 for predicting no change", "least_change_taken_as_resolved": "1.45 J/m²"}, "contact potential": {"bar": "missed, with an error in a change of 0.41 eV, against a bar of 0.30 and 0.82 for predicting no change", "least_change_taken_as_resolved": "0.45 eV"}}}, "warnings": ["Nothing tests how far the two crystals would react in time, or whether this interface could be grown. Other faces, endings or oxygen contents can give very different values."], "substrate": {"formula": "CoSi", "space_group": "P2_13", "lattice_lengths_A": [4.376, 4.376, 4.376], "face": "(100)", "cells_in_the_ending": 1, "outer_planes_before_relaxing": "CoSi, CoSi at 0.9 Å, CoSi at 2.2 Å", "on_the_relaxed_bare_face": "each element's outermost atom lies at a depth of 0.0 Å for Si and 0.0 Å for Co", "bare_work_function_eV": 4.6}, "film": {"formula": "Mo3Ga", "space_group": "Pm-3n", "lattice_lengths_A": [4.935, 4.935, 4.935], "face": "(100)", "cells_in_the_ending": 1, "outer_planes_before_relaxing": "Mo, Mo₂Ga at 1.2 Å, Mo at 2.5 Å", "on_the_relaxed_bare_face": "each element's outermost atom lies at a depth of 0.0 Å for Mo and 0.9 Å for Ga", "note": "The lattice lengths are the unstrained crystal's, and the bare levels the strained film's.", "bare_work_function_eV": 4.17}, "fit": "4 cells of Mo₃Ga(100) on 5 of CoSi(100), with [001] along [012], in 95.7 Å² and 200 atoms; the film is strained by −0.9% and −0.9% in the plane and +0.6% along its normal", "values": {"work_of_separation_J_per_m2": 3.7, "shortest_distance_across_A": 2.29, "contact_potential_eV": -0.44}, "standard_errors": {"work_of_separation_J_per_m2": 0.01, "contact_potential_eV": 0.3, "shortest_distance_across_A": 0.04}, "definitions": {"work_of_separation_J_per_m2": "The energy to part the interface into two relaxed slabs, with the film still strained.", "shortest_distance_across_A": "The shortest distance between an atom of the substrate and one of the film.", "contact_potential_eV": "The film's work function less the substrate's, on the bare faces that join.", "standard_errors": "Rough allowances for tied endings, a field in a slab, charge in r²SCAN's bands or a semimetal's gap on the k-mesh. They aren't statistical, and leave out the method's own error."}, "search": ["the learned potential PET-MAD, with D3's dispersion, relaxed 32 placings of 2 pairs of endings, and has a work of separation of 3.89 J/m² for this one", "CoSi ends, before relaxing and in one cell of its face, in CoSi, CoSi at 0.9 Å, CoSi at 2.2 Å", "Mo₃Ga ends, before relaxing and in one cell of its face, in Mo, Mo₂Ga at 1.2 Å, Mo at 2.5 Å"], "other_endings": ["in the same DFT with Mo₃Ga ending in Mo₂Ga, Mo at 1.2 Å, Mo₂Ga at 2.5 Å, which ranks 0.02 J/m² behind: contact potential +0.16 eV and work of separation 3.69 J/m², with a bare work function of 4.76 eV for Mo₃Ga and Ga–Co nearest across (its joined cell's furthest atom, of Mo, moved 0.23 Å)", "another pair of endings ties with the first, in this ranking or in the potential's alone, so its values could have come first"], "bonding": "shortest distance across 2.29 Å (Mo–Co, the film's atom first); contacts within 1.17 times their covalent radii and 0.7 Å of both atoms' shortest: Mo–Co 16.7 per nm² at 2.29–3.01 Å, Mo–Si 16.7 per nm² at 2.35–3.08 Å, Ga–Co 2.1 per nm² at 2.64–2.76 Å, Ga–Si 1.0 per nm² at 2.66 Å", "structure": {"cell_A": [[4.376, 8.752, 0.0], [-8.752, 4.376, 0.0], [0.0, 0.0, 38.4]], "symbols": "Co Si Si Co Co Si Si Co Co Si Si Co Co Si Si Co Co Si Si Co Co Si Si Co Co Si Si Co Co Si Si Co Co Si Si Co Co Si Si Co Co Si Si Co Co Si Si Co Co Si Si Co Co Si Si Co Co Si Si Co Co Si Si Co Co Si Si Co Co Si Si Co Co Si Si Co Co Si Si Co Co Si Si Co Co Si Si Co Co Si Si Co Co Si Si Co Co Si Si Co Co Si Si Co Co Si Si Co Co Si Si Co Co Si Si Co Co Si Si Co Mo Mo Ga Mo Mo Mo Ga Mo Mo Mo Ga Mo Mo Mo Ga Mo Mo Mo Ga Mo Mo Mo Ga Mo Mo Mo Ga Mo Mo Mo Ga Mo Mo Mo Ga Mo Mo Mo Ga Mo Mo Mo Ga Mo Mo Mo Ga Mo Mo Mo Ga Mo Mo Mo Ga Mo Mo Mo Ga Mo Mo Mo Ga Mo Mo Mo Ga Mo Mo Mo Ga Mo Mo Mo Ga Mo Mo Mo Ga Mo", "substrate_atoms": 120, "positions_from_the_learned_potential_A": [[-3.9, 6.13, 7.17], [-1.71, 6.94, 7.1], [-3.96, 8.32, 7.74], [-1.73, 4.79, 7.98], [-2.64, 7.03, 9.26], [-0.41, 6.15, 9.24], [-2.61, 4.78, 10.06], [-0.46, 8.28, 10.14], [-3.92, 6.1, 11.39], [-1.78, 6.97, 11.43], [-3.97, 8.34, 12.24], [-1.73, 4.83, 12.29], [-2.64, 7.02, 13.57], [-0.41, 6.15, 13.61], [-2.6, 4.78, 14.42], [-0.46, 8.29, 14.47], [-3.93, 6.08, 15.72], [-1.78, 6.97, 15.78], [-4.0, 8.34, 16.66], [-1.74, 4.84, 16.6], [-2.68, 6.95, 17.88], [-0.42, 6.18, 18.02], [-2.6, 4.66, 18.74], [-0.35, 8.27, 18.89], [-3.9, 10.51, 7.17], [-1.71, 11.31, 7.1], [-3.96, 12.69, 7.74], [-1.73, 9.17, 7.98], [-2.64, 11.4, 9.26], [-0.41, 10.52, 9.24], [-2.61, 9.16, 10.06], [-4.84, 3.9, 10.14], [-3.92, 10.47, 11.39], [-1.78, 11.34, 11.43], [-3.97, 12.72, 12.24], [-1.73, 9.21, 12.29], [-2.64, 11.4, 13.57], [-0.41, 10.53, 13.61], [-2.6, 9.15, 14.44], [-4.84, 3.9, 14.48], [-3.92, 10.45, 15.74], [-1.79, 11.32, 15.82], [-3.94, 12.71, 16.62], [-1.76, 9.17, 16.68], [-2.67, 11.35, 17.92], [-0.38, 10.51, 17.96], [-2.78, 8.86, 18.95], [-4.88, 3.87, 18.83], [0.47, 1.76, 7.17], [-6.08, 6.94, 7.1], [0.42, 3.94, 7.74], [-6.11, 4.79, 7.98], [-7.01, 7.03, 9.26], [-4.78, 6.15, 9.24], [-6.98, 4.78, 10.06], [-4.84, 8.28, 10.14], [0.46, 1.72, 11.39], [-6.16, 6.97, 11.43], [0.41, 3.97, 12.24], [-6.11, 4.83, 12.29], [-7.02, 7.02, 13.57], [-4.79, 6.15, 13.61], [-6.97, 4.78, 14.42], [-4.83, 8.29, 14.48], [0.47, 1.71, 15.71], [-6.15, 6.97, 15.77], [0.42, 3.99, 16.57], [-6.13, 4.81, 16.63], [-7.05, 7.04, 17.82], [-4.87, 6.13, 17.95], [-6.94, 4.83, 18.97], [-4.97, 8.22, 18.9], [0.47, 6.13, 7.17], [2.67, 6.94, 7.1], [0.42, 8.32, 7.74], [-6.11, 9.17, 7.98], [1.74, 7.03, 9.26], [-4.78, 10.52, 9.24], [1.77, 4.78, 10.06], [3.92, 8.28, 10.14], [0.46, 6.1, 11.39], [2.6, 6.97, 11.43], [0.41, 8.34, 12.24], [-6.11, 9.21, 12.29], [1.73, 7.02, 13.57], [-4.79, 10.53, 13.61], [1.79, 4.79, 14.43], [3.93, 8.29, 14.47], [0.46, 6.1, 15.7], [2.63, 6.97, 15.77], [0.38, 8.35, 16.6], [-6.09, 9.24, 16.68], [1.72, 7.07, 17.79], [-4.76, 10.48, 18.17], [1.75, 5.05, 18.85], [4.04, 8.4, 18.79], [0.47, 10.51, 7.17], [-1.71, 2.56, 7.1], [-3.96, 3.94, 7.74], [2.64, 9.17, 7.98], [-2.64, 2.65, 9.26], [-0.41, 1.77, 9.24], [1.77, 9.16, 10.06], [-0.46, 3.9, 10.14], [0.46, 10.47, 11.39], [-1.78, 2.59, 11.43], [-3.97, 3.97, 12.24], [2.64, 9.21, 12.29], [-2.64, 2.64, 13.57], [-0.41, 1.78, 13.61], [1.79, 9.16, 14.43], [-0.45, 3.92, 14.46], [0.46, 10.47, 15.73], [-1.76, 2.6, 15.77], [-3.98, 3.96, 16.62], [2.69, 9.23, 16.61], [-2.62, 2.62, 17.87], [-0.39, 1.78, 18.07], [1.72, 9.31, 18.73], [-0.48, 3.99, 18.7], [-3.77, 3.0, 30.95], [-1.55, 1.9, 30.95], [-1.57, 4.64, 31.3], [-3.76, 5.73, 30.07], [-2.11, 3.55, 28.73], [-1.02, 5.72, 28.73], [-4.85, 3.54, 28.64], [-3.75, 5.73, 27.51], [-3.75, 3.0, 26.26], [-1.57, 1.9, 26.26], [-1.57, 4.64, 26.26], [-3.74, 5.73, 25.06], [-2.1, 3.54, 23.73], [-1.03, 5.72, 23.74], [-4.83, 3.56, 23.79], [-3.68, 5.74, 22.63], [-3.74, 3.07, 21.26], [-1.61, 1.85, 20.8], [-1.53, 4.6, 21.13], [-3.84, 6.0, 20.22], [-1.58, 7.38, 30.95], [0.64, 6.27, 30.95], [0.62, 9.01, 31.3], [-1.57, 10.11, 30.07], [0.08, 7.93, 28.73], [1.16, 10.09, 28.73], [-2.66, 7.92, 28.64], [-1.57, 10.11, 27.51], [-1.57, 7.37, 26.26], [0.62, 6.28, 26.26], [0.62, 9.01, 26.26], [-1.56, 10.12, 25.04], [0.08, 7.92, 23.76], [1.16, 10.11, 23.74], [-2.63, 7.94, 23.81], [-1.57, 10.16, 22.59], [-1.62, 7.42, 21.26], [0.54, 6.23, 21.41], [0.57, 9.06, 21.21], [-1.49, 10.45, 20.19], [-8.15, 5.19, 30.95], [-5.93, 4.09, 30.95], [-5.94, 6.83, 31.3], [0.62, 3.54, 30.07], [-6.49, 5.74, 28.73], [-5.4, 7.91, 28.73], [-0.47, 1.35, 28.64], [0.62, 3.54, 27.51], [-8.13, 5.18, 26.26], [-5.94, 4.09, 26.26], [-5.94, 6.83, 26.26], [0.61, 3.52, 25.03], [-6.51, 5.72, 23.88], [-5.36, 7.93, 23.89], [-0.5, 1.34, 23.75], [0.61, 3.5, 22.55], [-8.17, 5.15, 21.34], [-5.94, 4.18, 21.39], [-5.81, 6.82, 21.61], [1.04, 3.06, 20.15], [-5.96, 9.56, 30.95], [-3.74, 8.46, 30.95], [-3.76, 11.2, 31.3], [2.81, 7.92, 30.07], [-4.3, 10.12, 28.73], [-3.21, 12.28, 28.73], [1.72, 5.73, 28.64], [2.81, 7.92, 27.51], [-5.94, 9.56, 26.26], [-3.75, 8.47, 26.26], [-3.75, 11.2, 26.26], [2.8, 7.93, 25.02], [-4.31, 10.13, 23.79], [-3.21, 12.29, 23.79], [1.71, 5.7, 23.8], [2.76, 7.9, 22.55], [-5.97, 9.47, 21.34], [-3.71, 8.56, 21.42], [-3.83, 11.24, 21.17], [2.4, 7.39, 20.14]], "relaxed_positions_A": [[-3.9, 6.13, 7.17], [-1.71, 6.94, 7.1], [-3.96, 8.32, 7.74], [-1.73, 4.79, 7.98], [-2.64, 7.03, 9.26], [-0.41, 6.15, 9.24], [-2.61, 4.78, 10.06], [-0.46, 8.28, 10.14], [-3.92, 6.1, 11.39], [-1.78, 6.97, 11.43], [-3.97, 8.34, 12.24], [-1.73, 4.83, 12.29], [-2.64, 7.02, 13.57], [-0.41, 6.15, 13.61], [-2.61, 4.78, 14.42], [-0.46, 8.3, 14.48], [-3.93, 6.08, 15.76], [-1.78, 6.96, 15.79], [-4.0, 8.33, 16.66], [-1.75, 4.83, 16.64], [-2.69, 6.96, 17.9], [-0.42, 6.19, 18.06], [-2.61, 4.69, 18.77], [-0.36, 8.25, 18.94], [-3.9, 10.51, 7.17], [-1.71, 11.31, 7.1], [-3.96, 12.69, 7.74], [-1.73, 9.17, 7.98], [-2.64, 11.4, 9.26], [-0.41, 10.52, 9.24], [-2.61, 9.16, 10.06], [-4.84, 3.9, 10.14], [-3.92, 10.47, 11.39], [-1.78, 11.34, 11.43], [-3.97, 12.72, 12.24], [-1.73, 9.21, 12.29], [-2.64, 11.4, 13.57], [-0.41, 10.53, 13.61], [-2.6, 9.16, 14.44], [-4.84, 3.91, 14.49], [-3.92, 10.45, 15.77], [-1.78, 11.32, 15.83], [-3.94, 12.72, 16.61], [-1.76, 9.16, 16.71], [-2.67, 11.35, 17.94], [-0.39, 10.49, 18.03], [-2.78, 8.9, 18.94], [-4.89, 3.86, 18.89], [0.47, 1.76, 7.17], [-6.08, 6.94, 7.1], [0.42, 3.94, 7.74], [-6.11, 4.79, 7.98], [-7.01, 7.03, 9.26], [-4.78, 6.15, 9.24], [-6.98, 4.78, 10.06], [-4.84, 8.28, 10.14], [0.46, 1.72, 11.39], [-6.16, 6.97, 11.43], [0.41, 3.97, 12.24], [-6.11, 4.83, 12.29], [-7.02, 7.02, 13.57], [-4.79, 6.15, 13.61], [-6.97, 4.78, 14.43], [-4.84, 8.3, 14.49], [0.46, 1.73, 15.73], [-6.15, 6.96, 15.79], [0.41, 4.0, 16.58], [-6.14, 4.8, 16.67], [-7.06, 7.07, 17.89], [-4.89, 6.12, 17.99], [-6.98, 4.81, 19.0], [-4.96, 8.19, 18.97], [0.47, 6.13, 7.17], [2.67, 6.94, 7.1], [0.42, 8.32, 7.74], [-6.11, 9.17, 7.98], [1.74, 7.03, 9.26], [-4.78, 10.52, 9.24], [1.77, 4.78, 10.06], [3.92, 8.28, 10.14], [0.46, 6.1, 11.39], [2.6, 6.97, 11.43], [0.41, 8.34, 12.24], [-6.11, 9.21, 12.29], [1.73, 7.02, 13.57], [-4.79, 10.53, 13.61], [1.79, 4.79, 14.43], [3.93, 8.3, 14.48], [0.46, 6.11, 15.74], [2.63, 6.97, 15.79], [0.38, 8.35, 16.62], [-6.08, 9.23, 16.72], [1.72, 7.08, 17.85], [-4.76, 10.48, 18.21], [1.75, 5.04, 18.88], [4.03, 8.4, 18.76], [0.47, 10.51, 7.17], [-1.71, 2.56, 7.1], [-3.96, 3.94, 7.74], [2.64, 9.17, 7.98], [-2.64, 2.65, 9.26], [-0.41, 1.77, 9.24], [1.77, 9.16, 10.06], [-0.46, 3.9, 10.14], [0.46, 10.47, 11.39], [-1.78, 2.59, 11.43], [-3.97, 3.97, 12.24], [2.64, 9.21, 12.29], [-2.64, 2.64, 13.57], [-0.41, 1.78, 13.61], [1.78, 9.16, 14.43], [-0.46, 3.92, 14.47], [0.45, 10.47, 15.77], [-1.77, 2.6, 15.8], [-4.0, 3.95, 16.65], [2.67, 9.22, 16.65], [-2.63, 2.63, 17.95], [-0.39, 1.79, 18.06], [1.73, 9.33, 18.79], [-0.49, 4.01, 18.71], [-3.78, 3.0, 31.04], [-1.56, 1.9, 31.04], [-1.58, 4.64, 31.39], [-3.77, 5.73, 30.17], [-2.12, 3.56, 28.82], [-1.03, 5.72, 28.82], [-4.86, 3.54, 28.73], [-3.77, 5.73, 27.6], [-3.76, 3.0, 26.35], [-1.58, 1.9, 26.35], [-1.58, 4.64, 26.35], [-3.76, 5.73, 25.13], [-2.1, 3.54, 23.81], [-1.04, 5.73, 23.83], [-4.83, 3.56, 23.86], [-3.7, 5.74, 22.69], [-3.73, 3.07, 21.28], [-1.6, 1.85, 21.11], [-1.52, 4.61, 21.2], [-3.83, 6.04, 20.26], [-1.59, 7.38, 31.04], [0.62, 6.28, 31.04], [0.61, 9.02, 31.39], [-1.58, 10.11, 30.17], [0.07, 7.93, 28.82], [1.15, 10.1, 28.82], [-2.67, 7.92, 28.73], [-1.58, 10.11, 27.6], [-1.58, 7.38, 26.35], [0.61, 6.28, 26.35], [0.61, 9.02, 26.35], [-1.56, 10.13, 25.12], [0.06, 7.93, 23.85], [1.15, 10.1, 23.82], [-2.65, 7.94, 23.89], [-1.56, 10.16, 22.68], [-1.61, 7.42, 21.37], [0.53, 6.23, 21.45], [0.55, 9.04, 21.29], [-1.51, 10.43, 20.27], [-8.16, 5.19, 31.04], [-5.94, 4.09, 31.04], [-5.96, 6.83, 31.39], [0.61, 3.54, 30.17], [-6.5, 5.74, 28.82], [-5.41, 7.91, 28.82], [-0.48, 1.36, 28.73], [0.61, 3.55, 27.6], [-8.14, 5.19, 26.35], [-5.95, 4.09, 26.35], [-5.95, 6.83, 26.35], [0.59, 3.53, 25.11], [-6.51, 5.72, 23.96], [-5.38, 7.93, 23.95], [-0.51, 1.34, 23.84], [0.61, 3.48, 22.65], [-8.15, 5.13, 21.39], [-5.94, 4.18, 21.42], [-5.84, 6.81, 21.64], [0.97, 3.08, 20.21], [-5.97, 9.57, 31.04], [-3.75, 8.46, 31.04], [-3.77, 11.2, 31.39], [2.8, 7.92, 30.17], [-4.31, 10.12, 28.82], [-3.22, 12.29, 28.82], [1.71, 5.73, 28.73], [2.8, 7.92, 27.6], [-5.95, 9.56, 26.35], [-3.76, 8.47, 26.35], [-3.77, 11.2, 26.35], [2.79, 7.92, 25.1], [-4.32, 10.13, 23.87], [-3.22, 12.29, 23.88], [1.69, 5.71, 23.88], [2.75, 7.88, 22.64], [-5.98, 9.47, 21.42], [-3.72, 8.55, 21.44], [-3.81, 11.22, 21.31], [2.45, 7.44, 20.2]], "largest_force_eV_per_A": 0.056}, "run_times": ["structure search with the learned potential PET-MAD and D3 (200 atoms): 492 s on 16 vCPUs (AMD EPYC).", "r²SCAN+rVV10 relaxation of a slab in our DFT code, 5 runs (80 to 200 atoms): 93 to 795 s each on 16 vCPUs (AMD EPYC, Intel Xeon).", "r²SCAN+rVV10 single point of a slab in our DFT code, 2 runs (200 atoms): 452 to 518 s each on 60 vCPUs (Intel Xeon).", "r²SCAN+rVV10 single point of a slab in our DFT code, 3 runs (80 to 120 atoms): 111 to 246 s each on 16 vCPUs (AMD EPYC, Intel Xeon)."]}